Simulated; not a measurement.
{"fragment": "F", "formula": "F", "covered_by": "O*, 10 in the cell, or 9.8 a nm²", "face": "Ru(0001)", "about": "Part of a network of reactions for the thermal atomic layer deposition of Ru on itself. The slab was cut from the crystal at rev-vdW-DF2's lattice (a = 2.711, c = 4.276 Å), and is 6.4 Å thick, with its lowest 50% of atoms held. In rev-vdW-DF2's tests of this slab with Cl, CO and an adatom, a finer k-mesh than the energies' moved an energy of adsorption by up to 0.01 eV (0.5%), a wider cell (where the site was the same) by 0.01 eV (0.6%), and more held layers by 0.07 eV (3.3%), where the percentages are of those energies' mean size.", "method": "Plane-wave PAW DFT in our DFT code. rev-vdW-DF2 made the structures and vibrations, from starts that learned potentials proposed, and r²SCAN+rVV10, optB88-vdW and RPBE are single points on those structures. optB88-vdW is close kin to rev-vdW-DF2, so their agreement shows little. RPBE has no dispersion, so it binds large fragments too weakly, to the slab and to each other. A star marks what is adsorbed. Energies are electronic, with no zero-point energy unless they say so. PET-MAD ran with D3 dispersion. The slab is Ru64, with its lowest 32 atoms held, in a cell of 1.02 nm² by 22.5 Å, with a dipole correction. Its k-mesh is 2×2 shifted for structures and 3×3 shifted for energies, which are extrapolated from a Gaussian smearing of 0.2 eV. Each energy had a search for lower electronic states. rev-vdW-DF2's also tested for a magnet, and the other methods have spin only where it found one. In a bond or a structure the slab's atoms are marked (s) and the layer's (l), and z is from the slab's highest atom under the layer alone. Atoms count as bonded within 1.22 times the sum of their covalent radii plus 0.1 Å, and hollows of different stacking aren't told apart. Wavenumbers are with the slab held still, so by the reduced mass the stretch of a bond to one of its atoms is too low, by up to about half where that atom is much the lighter. The layer is held still too, so the stretch of a heavy atom's bond to one of its light atoms can be several times too low. The layer's copies are spectators, and whatever the equation names is added to them. Every structure has that same count, which stay whole on the slab but are arranged anew, and its energy is taken against the layer alone, as its own search arranged it, which needn't be the lowest way. What is added can squeeze the spectators into the rest of a small cell, which can cost more than on a wide face at this coverage. Only a metal atom that is added, bare or in a complex, may bond to spectators, and not if one of its ligands is their like. Any other bond to one counts as another species, and so as another step. Whether such a layer would form, or last at a process's temperature, isn't tested here.", "the_layer_alone_in_rev-vdW-DF2": {"copies_by_their_bonds": {"O to 3 Ru": 10}}, "known_errors": ["Against 9 binding energies of H, O and small molecules on Ru, Rh and Ir, derived from measurements, the mean absolute error was 0.33 eV (29% of the mean size) in rev-vdW-DF2, 0.49 (43%) in r²SCAN+rVV10, 0.33 (29%) in optB88-vdW and 0.29 (25%) in RPBE. In rev-vdW-DF2, all of them were too strong. RPBE's error is mostly that of NH₃ and two alkanes, which it binds too weakly or not at all. In rev-vdW-DF2, 7 differences between them of over 0.2 eV (0.61 on average) were 25% off, and 100% had the right sign. So rev-vdW-DF2 missed our pass mark (0.2 eV and 25%, with differences under 50% off and 85% right in sign). Trends between faces are barely tested. No measured case had a halogen, a precursor or a large ligand, or was on Mo or a compound.", "That check is of clean faces. Among spectators only two values were checked, water's binding among O on Ru and CO's barrier to burning among O on Rh (with 0.44 of a layer, against the measured 0.5), and the mean absolute error was 0.18 eV (20% of the mean size) in rev-vdW-DF2, 0.33 (37%) in r²SCAN+rVV10, 0.18 (21%) in optB88-vdW and 0.27 (30%) in RPBE. These are too few for a pass.", "A lower arrangement may exist. A fragment that is no step's reactant has seldom had such a start.", "Of 161 random states and tops on covered faces, a search twice as long from another seed found one lower by over 0.1 eV for 29 (18%), by 1.12 eV at most, and only a higher one for 25. It found one for 1 of the 2 that had none.", "In 14 random cases with no spin in the narrower cells, VASP's r²SCAN+rVV10 gave the saddles' heights over their two ends within 0.008 eV of this program's on average (1.0% of their mean size), and 0.04 eV at worst."], "search": "The learned potential PET-MAD relaxed 56 starts, and then 32 changes to the lowest. Another learned potential relaxed the lowest again. DFT relaxed 5 of the proposed structures.", "reaction": "F(g) → F*", "its_energy_eV": {"covered": {"rev-vdW-DF2": -3.94, "r²SCAN+rVV10": -3.84, "optB88-vdW": -3.9, "RPBE": -3.37, "range": "0.57 eV, 15% of their mean size (0.10 eV without RPBE)", "signs": "agree"}, "clean": {"rev-vdW-DF2": -4.28, "r²SCAN+rVV10": -4.22, "optB88-vdW": -4.25, "RPBE": -3.74}}, "rise_from_the_clean_face_eV": {"rev-vdW-DF2": 0.34, "r²SCAN+rVV10": 0.37, "optB88-vdW": 0.35, "RPBE": 0.37, "range": "0.03 eV, 8% of their mean size (0.03 eV without RPBE)", "signs": "agree"}, "in_rev-vdW-DF2": {"bonded": "F to 1 Ru", "bonded_on_the_clean_face": "F to 3 Ru", "bonds_to_the_slab_Å": {"F1–Ru(s)": [1.92]}, "bader_charge_e": -0.56, "work_function_eV": {"the_layer_alone": 6.38, "with_it": 6.7}, "wavenumbers_cm-1": "129 139 515", "to_the_nearest_spectators_Å": ["F1–O(l) 3.08", "F1–O(l) 3.12", "F1–O(l) 3.14"], "structure_Å": "F1 0.00 0.00 1.79; Ru(s) -0.02 -0.01 -0.13; O(l) 2.59 -1.52 1.12; O(l) -2.63 -1.56 1.13; O(l) 0.09 3.07 1.15"}, "run_times": ["a search for a fragment's layers with the learned potential PET-MAD (82 atoms): 707 s on 16 vCPUs (AMD EPYC).", "anneals by molecular dynamics, and relaxations with a learned potential, and not DFT (74 atoms): 107 s on one shared H100.", "relaxations with a learned potential, and not DFT, 2 runs (74 to 75 atoms): 1 s each on one shared H100.", "rev-vdW-DF2 relaxation of a slab in our DFT code, 9 runs (74 to 75 atoms): 36 to 139 s each on 16 vCPUs (AMD EPYC, Intel Xeon).", "rev-vdW-DF2 single point on a slab in our DFT code, with a search for lower electronic states, 3 runs (74 to 75 atoms): 18 to 256 s each on 16 vCPUs (AMD EPYC).", "a search for a fragment's poses with the learned potential PET-MAD (65 atoms): 40 s on 16 vCPUs (AMD EPYC).", "a search for a fragment's poses among spectators with the learned potential PET-MAD (75 atoms): 108 s on 16 vCPUs (AMD EPYC).", "r²SCAN+rVV10 single point on a slab in our DFT code, with a search for lower electronic states, 2 runs (74 to 75 atoms): 122 to 125 s each on 16 vCPUs (AMD EPYC).", "optB88-vdW single point on a slab in our DFT code, with a search for lower electronic states, 2 runs (74 to 75 atoms): 40 to 146 s each on 16 vCPUs (AMD EPYC, Intel Xeon).", "RPBE single point on a slab in our DFT code, with a search for lower electronic states, 2 runs (74 to 75 atoms): 33 to 48 s each on 16 vCPUs (AMD EPYC, Intel Xeon).", "rev-vdW-DF2 force constants of an adsorbate by finite differences in our DFT code (75 atoms): 84 s on 16 vCPUs (AMD EPYC)."]}